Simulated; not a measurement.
{"material": "amorphous Ta₅₈Ga₁₉Ti₁₆Nb₇ oxide", "nominal_atomic_percent": {"Ga": 5.88, "Nb": 2.17, "O": 69.04, "Ta": 17.96, "Ti": 4.95}, "how_its_cells_were_made": "The learned potential PET-MAD-S 1.6 cooled 6 melts of about 100 atoms (starting temperature 3800 to 4200 K) at 83 to 93 K/ps, with its pressure corrected to DFT's, to 45% of their starting temperature, and then to 300 K in a few ps. VASP, in r²SCAN+rVV10 without spin, then relaxed each glass's atoms and volume at 0 K. Springs kept the hot anions from pairing. So fast a quench leaves more disorder than a real glass has, and the composition may really crystallise or unmix.", "cell": "Number 1 of 6. One cell's values scatter about the glass's.", "atoms_in_the_cell": {"Ga": 6, "Nb": 2, "O": 69, "Ta": 18, "Ti": 5}, "structure": {"method": "A learned potential's quench, last relaxed in r²SCAN+rVV10 by our DFT code.", "cubic_cell_side_angstrom": 10.95, "positions_angstrom": {"Ga": [[8.68, 4.63, 8.36], [2.68, 2.16, 0.11], [8.71, 0.13, 3.72], [10.34, 8.3, 4.88], [8.33, 7.28, 10.16], [3.33, 2.68, 6.82]], "Nb": [[6.07, 7.85, 7.62], [4.98, 6.95, 1.06]], "O": [[8.18, 5.57, 1.66], [5.18, 5.1, 0.86], [7.83, 10.51, 2.28], [3.83, 8.04, 4.45], [10.94, 1.18, 0.69], [0.95, 6.19, 6.44], [7.92, 3.82, 6.83], [7.52, 8.36, 8.84], [0.33, 6.8, 1.71], [6.83, 3.51, 9.77], [3.53, 1.66, 8.37], [10.29, 7.61, 9.74], [1.12, 10.69, 5.88], [10.38, 3.78, 5.51], [4.44, 4.38, 3.4], [0.05, 9.65, 1.92], [4.37, 5.56, 5.71], [9.62, 6.04, 7.72], [8.63, 10.42, 7.62], [3.65, 10.07, 9.26], [4.57, 2.29, 0.01], [1.36, 2.71, 9.9], [5.92, 9.9, 7.75], [3.05, 6.34, 2.08], [5.36, 6.67, 3.08], [6.97, 5.82, 4.92], [2.84, 3.5, 1.43], [8.9, 8.39, 0.68], [6.71, 3.19, 1.55], [2.58, 10.4, 3.37], [9.9, 3.32, 8.83], [9.34, 3.08, 0.53], [1.84, 5.37, 4.06], [9.72, 1.46, 6.1], [3.59, 9.87, 6.52], [1.47, 8.73, 8.04], [5.39, 8.89, 1.97], [9.67, 10.01, 4.79], [6.55, 5.96, 7.61], [5.58, 10.36, 4.27], [6.26, 8.15, 5.79], [8.28, 5.46, 9.99], [4.85, 1.8, 2.96], [8.55, 4.21, 3.89], [9.76, 6.77, 4.16], [1.8, 3.97, 7.51], [1.17, 5.06, 0.04], [6.04, 1.13, 8.68], [4.98, 3.56, 7.39], [2.4, 3.07, 5.33], [7.48, 7.99, 3.28], [1.55, 8.75, 10.78], [6.62, 7.4, 0.28], [2.6, 0.46, 0.68], [4.33, 7.68, 8.15], [1.75, 6.43, 8.89], [9.31, 1.87, 3.4], [6.8, 10.1, 10.71], [10.28, 8.59, 6.74], [3.8, 7.39, 10.68], [0.18, 4.08, 2.44], [7.54, 1.05, 4.89], [3.77, 4.29, 9.55], [8.64, 0.91, 9.77], [1.2, 8.25, 4.65], [10.93, 0.61, 8.46], [6.39, 3.14, 5.04], [4.48, 1.28, 6.02], [0.91, 1.55, 2.97]], "Ta": [[1.38, 0.09, 2.0], [2.0, 4.57, 9.32], [5.63, 1.31, 4.57], [1.12, 4.45, 5.64], [4.8, 3.43, 1.84], [8.2, 6.07, 3.48], [0.11, 7.21, 7.85], [2.8, 8.41, 9.3], [5.24, 2.82, 9.23], [6.05, 4.77, 6.18], [3.64, 6.06, 3.95], [5.72, 8.5, 3.95], [10.31, 10.82, 6.79], [10.89, 8.2, 0.64], [2.39, 9.59, 5.05], [7.34, 10.62, 8.99], [10.3, 1.83, 9.83], [8.58, 2.87, 5.2]], "Ti": [[7.85, 4.14, 0.49], [4.33, 10.94, 7.78], [10.42, 2.49, 2.09], [1.47, 5.22, 1.77], [7.19, 9.19, 1.29]]}}, "density": {"method": "The volume that VASP's r²SCAN+rVV10 gave after the learned potential's quench.", "known_error": "It was 4% from the measured density (root mean square) in 45 oxide glasses and dense films.", "g_per_cm3": 6.58}, "thermal_conductivity": {"method": "Calculated by the harmonic theory of Allen and Feldman, in r²SCAN+rVV10 without spin, by our plane-wave PAW DFT code. That relaxed the cell's atoms again at its volume, to 0.003 eV/Å, and found its force constants by perturbation theory, at 500 eV and Γ. They were interpolated to 4×4×4 wavevectors, with the long-ranged forces of the Born charges. A mode's diffusivity sums its couplings to the others by the heat flux, and we gave that sum's delta function a Gaussian's standard deviation of 1.1 meV, which is four spacings of the lower half of the modes. The modes have Bose–Einstein statistics, and the structure is frozen at every temperature. Anharmonicity, the long free paths of sound waves, any electrons' heat and a film's interfaces are left out.", "known_error": "It usually reads low, and it failed its check on films. For about 55 bulk oxide glasses at room temperature, it gave a median 0.8 of the measured value, and 0.65 to 1.1 for eight in ten. About a quarter of those were measured as diffusivities, which we multiplied by our own heat capacities. For 19 oxide and nitride films the median was 0.8 too, but that range was 0.5 to 1.6, and it predicted the changes between one laboratory's films no better than assuming none. In–Zn and In–Ga–Zn oxides read 0.45 to 0.75, and no oxide of Hf or Zr could be checked. Other temperatures are nearly unchecked, and the cold values can be much lower still, as Si₃N₄'s was at 100 K.", "at_300_k_w_per_m_k": 0.737, "along_x_y_and_z_at_300_k_w_per_m_k": [0.702, 0.782, 0.728], "by_temperature_w_per_m_k": {"100 K": 0.375, "150 K": 0.511, "200 K": 0.609, "250 K": 0.682, "300 K": 0.737, "400 K": 0.811, "500 K": 0.854, "600 K": 0.882}}, "dielectric_response": {"method": "Perturbation theory in r²SCAN+rVV10 by our DFT code, on a shifted 2×2×2 mesh, with the ions' part from the harmonic modes at Γ. One soft mode can dominate that part in a cell.", "known_error": "These weren't themselves checked against measurements. In 356 oxide cells both constants were a median 2% above those of a method in VASP, whose static constant erred by about 25% against measured oxides. That one was 1.6 to 1.8 times too high for five of nine films with much La or Zr, and only 0.4 to 0.6 of the four highest measured constants, those of Nb₂O₅, SrTa₂O₆, LaLuO₃ and a bismuth borate.", "electronic_dielectric_constant": 4.41, "static_dielectric_constant": 19.5, "mean_born_charges_e": {"Ga": 3.31, "Nb": 5.81, "O": -2.48, "Ta": 6.33, "Ti": 5.15}}, "run_times": ["r²SCAN+rVV10 relaxation, perturbation theory with a field and Allen–Feldman sums in our DFT code (100 atoms): 622 s on 16 vCPUs (Intel Xeon)."]}